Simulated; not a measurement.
{"formula": "Hf2ON2", "space_group": "P2_1/c", "property": "refractive index and optical absorption", "method": {"name": "r²SCAN by independent particles, moved to HSE06's gap, without excitons, local fields, phonons or spin–orbit coupling", "program": "dft", "known_error": "In our tests on 54 crystals with direct gaps over 1.2 eV, it missed the refractive index measured below the gap by 3% on average, while Abbe numbers were about a quarter too high, and absorption near the edge was often only half the measured."}, "notes": ["The onsets share the error of HSE06's gap. In our tests on 150 semiconductors to which it gave 1 to 4 eV, HSE06 missed the measured gap by 0.3 eV on average, and was up to about 1 eV too narrow in ionic ones.", "The remaining notes are on the crystal's structure and ground state.", "The gap in r²SCAN is typically 20 to 30% too narrow, by our tests."], "values": {"refractive_index_at_long_wavelengths": 2.62, "electronic_permittivity": 6.84, "refractive_index_at_589_nm": 2.73, "refractive_index_at_589_nm_by_polarisation": {"at 6° from a": 2.64, "along b": 2.76, "nearly perpendicular to the ab plane": 2.78}, "birefringence_at_long_wavelengths": 0.131, "birefringence_at_589_nm": 0.148, "abbe_number": 19, "onset_of_direct_absorption_at_1_per_μm_eV": 3.75, "onset_above_band_gap_eV": 0.45, "onset_of_direct_absorption_at_10_per_μm_eV": 4.01, "direct_absorption_at_589_nm_per_μm": 0, "efficiency_of_an_ideal_solar_cell_0.5_μm_thick_by_direct_absorption_percent": 0.5}, "structure": {"cell": {"a": 5.815, "b": 6.657, "c": 6.022, "beta": 91.88}, "sites": [["Hf", "4e", 0.2313, 0.1304, 0.3913], ["Hf", "4e", 0.2553, 0.6217, 0.4178], ["O", "4e", 0.3451, 0.6134, 0.0838], ["N", "4e", 0.0101, 0.6271, 0.7372], ["N", "4e", 0.3688, 0.1355, 0.0847]], "relaxed_in": "r²SCAN", "starting_structure": "a calculated one from the Materials Project"}, "ground_state": {"method": "r²SCAN", "program": "dft", "energy_above_hull_meV_per_atom": 94, "magnetic_order": "none"}, "notes_on_the_results": {"notes": ["Every transition is moved up by 0.72 eV, which makes the least direct gap 3.31 eV, as in HSE06. That is also its band gap.", "The transition across r²SCAN's least direct gap, at Γ, is forbidden or nearly so: its Kane energy 2|p|²/m is under 0.01 eV. The first transition at that point whose mean Kane energy is 1 eV or more lies 0.59 eV higher.", "Direct absorption that is under 1 per μm, but can still matter in a thick piece, begins at the least direct gap of 3.31 eV.", "Some polarisation reaches 1 per μm at 3.62 eV, and at 3.85 eV all of them do, a spread of 0.23 eV. The first polarisation lies along c and the last along b, 90° apart.", "Up to 10 eV, the mean ε₂, smoothed by 0.1 eV, has peaks of 7.7 at 5.3 eV and 9.1 at 9.2 eV.", "The remaining notes are on the crystal's structure and ground state.", "The crystal lies 94 meV per atom above another structure of this formula, one from the Materials Project in space group P1."]}, "run_times": {"this_property": ["HSE06 single point with band energies (20 atoms, 48 k-points, bands at 3 k-points): 77 s on 16 vCPUs (AMD EPYC).", "r²SCAN single point with independent-particle optics (20 atoms, 90 k-points, 230 bands, k·p interpolation between the k-points): 3.8 min on 4 vCPUs (Intel Xeon).", "r²SCAN single point with independent-particle optics (20 atoms, 90 k-points, 1 k-point for the optics, 70 empty bands): 68 s on 4 vCPUs (Intel Xeon).", "Together these used 40 vCPU-minutes."]}}